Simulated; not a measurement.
{"title": "GeH₄(g) + H* → GeH₃* + H₂(g), at a surface Ge atom on H-covered Ge(111)", "sort": "exchange with a surface group", "process": "epitaxy on Ge from the vapour, or its doping, pretreatment or contamination", "equation": "GeH₄(g) + H* → GeH₃* + H₂(g)", "surface": "H-covered Ge(111): unreconstructed. Each dangling bond bears H. The site is a surface Ge atom. In the equation, * marks a group on the surface.", "molecules": ["germane"], "series": [{"series": "exchange with a surface group, as the crystal changes (reaction: GeH₄(g) + H* → GeH₃* + H₂(g); face: (111); cover of the other sites: H)", "what_changes": "the crystal", "here": "Ge, at a surface Ge atom"}, {"series": "exchange with a surface group, as the face changes (reaction: GeH₄(g) + H* → GeH₃* + H₂(g); crystal: Ge; cover of the other sites: H; at a surface Ge atom)", "what_changes": "the face", "here": "(111)"}, {"series": "exchange with a surface group, as the reaction changes (crystal: Ge; face: (111); cover of the other sites: H; at a surface Ge atom)", "what_changes": "the reaction", "here": "GeH₄(g) + H* → GeH₃* + H₂(g)"}], "method": {"slab": "The slab has 8 atomic layers, and was built at the bulk's r²SCAN+rVV10 lattice constants. Its lowest two layers are held, as is the underside's ending of H. The top's reconstruction and cover were chosen, and weren't tested against others. For this record DFT relaxed all but the 27 held atoms of the slab's 90 (Ge₇₂H₁₈), in a periodic cell of 12.00 by 12.00 Å at 120° (1.25 nm²) that is 32.5 Å high.", "dft": "Plane-wave PAW DFT in our DFT code, with a cutoff of 510 eV (around which the plane waves fade out), a 2×2 mesh of k-points shifted from Γ by 0.5 and 0.5 of a step, Gaussian smearing of 0.02 eV and a dipole correction. Each gas is one molecule in a box, at the same cutoff. Structures were converged on r²SCAN+rVV10's own forces, to 0.03 eV/Å unless a doubt says otherwise, by our optimiser, in which a learned potential only chooses the next point. Each energy is then a single point with a search for lower electronic states, magnetic ones included. The values in HSE06-D3(BJ), rev-vdW-DF2, RPBE and ωB97M-V are such single points on r²SCAN+rVV10's structures, and not those methods' own minima or saddles. RPBE has no dispersion term, so can put a state that dispersion binds, as it does a large adsorbed molecule, far too high. The values on a finer k-mesh are single points on the same structures. VASP 6.6.1 repeated r²SCAN+rVV10's single points, with its own PAW datasets and a cutoff of 600 eV.", "search": "Paths were searched with the potential PET-MAD (PET-MAD-S 1.6, learned from r²SCAN without spin), with D3(BJ) added. From 2 choices of reacting atoms it relaxed 112 poses with the bonds half made, tried to climb from 16 of them to saddles, and drove the bonds from 26 other starts, and found 4 paths, repeats included. The choices were of these sorts: the two bonds swap partners; the molecule's Ge atom gives one of its own H atoms to the leaving group, and takes the surface's. 4 of the lowest paths were then tried in DFT. The record gives one that runs downhill from the gas if there is one, and otherwise the lowest, preferring those without side reactions. Each saddle has a negative curvature in DFT, and was followed down on both sides. A lower path, or another reaction altogether, may exist. Any barrier between the gas and the path's start wasn't searched for in DFT.", "clusters": "A value “on a cluster” is the slab's in ωB97M-V, plus the named method's less ωB97M-V's on H14Ge5, which is cut from each structure around the reacting atoms, with H on its 9 cut bonds. A gas is its own cluster. Those runs are our DFT code's, all-electron and scalar-relativistic, with the functionals in x2c-TZVPPall with added diffuse functions, and with no counterpoise correction. CCSD(T) is on restricted Hartree–Fock orbitals, with a frozen core and frozen natural orbitals, in x2c-TZVPPall, and MP2 adds the step to x2c-QZVPPall with diffuse functions, without extrapolating. Whatever the cluster leaves out, such as most of a molecule's binding by dispersion, stays the hybrid's. As a test of the cut, the change from r²SCAN+rVV10 to ωB97M-V in the barrier differs by 0.00 eV between cluster and slab, or 0% of that value.", "zero_point_terms": "They are harmonic, from the vibrations of 10 atoms at and around the reacting bonds, with all the others held. Each is for r²SCAN+rVV10's own states, and needn't suit a method whose value is between others.", "warnings": "The optimiser's points go through the program's interface for dynamics, which can warn of a trajectory's energy whenever the search jumps to an unrelated structure. A real change of electronic state at a given structure shows against its single point, and is then listed as a doubt."}, "known_errors": ["This sort of step hasn't been checked against measurements. Where 17 of our saddles' energies from the gas were set against experiments, mostly for small molecules on silicon and metals, r²SCAN+rVV10 was off by 0.38 eV on average (70% of their mean size), and too low in 16. On the same structures the error was 0.30 eV (55%) in rev-vdW-DF2, 0.28 eV (51%) in RPBE.", "In 94 random steps of this kind, a second search with two to four times the tries found a path more than 0.1 eV lower, or one with no barrier, in 6, where barriers averaged 1.0 eV. Six slower ones hadn't ended, and neither search can find a mechanism that wasn't among its routes.", "On our structures, mostly of non-metals, VASP's single points repeated 133 of r²SCAN+rVV10's barriers to 0.008 eV on average (1% of their mean size), and 159 reaction energies to 0.012 eV (1%). A finer k-mesh moved such values by under 0.01 eV on average (under 1%), and by 0.17 eV at most.", "Energies are electronic ones, extrapolated to no smearing, with no zero-point, thermal or entropy terms and no spin–orbit coupling. They hold for this slab and coverage, and the slab's size wasn't varied for this case."], "reacting_bonds": {"site_and_mechanism": "the molecule's Ge atom gives one of its own H atoms to the leaving group, and takes the surface's", "bonds_to_form": ["Ge91–Ge5", "Ge91–H89", "H93–H92"], "bonds_to_break": ["Ge91–H92", "Ge91–H93", "Ge5–H89"]}, "outcome": "Two saddles were found on the path.", "values": [{"quantity": "barrier", "definition": "The energy of saddle 1 less that of the path's start. It's the path's largest rise from a minimum to a later saddle.", "eV": {"r²SCAN+rVV10": 2.07, "CCSD(T) on a cluster": 2.22, "HSE06-D3(BJ)": 2.14, "rev-vdW-DF2": 1.94, "RPBE": 2.01, "ωB97M-V": 2.25, "r²SCAN+rVV10 on a finer k-mesh": 2.07, "r²SCAN+rVV10 in VASP": 2.06}, "agreement": "The slab's 4 methods with dispersion span 0.31 eV, or 15% of r²SCAN+rVV10's value.", "zero_point_term_to_add_eV": {"r²SCAN+rVV10": -0.12}}, {"quantity": "saddle's energy from the gas", "definition": "The energy of saddle 1 less that of the reactants apart. It's negative where the saddle lies below the gas's level.", "eV": {"r²SCAN+rVV10": 1.95, "CCSD(T) on a cluster": 2.06, "HSE06-D3(BJ)": 1.93, "rev-vdW-DF2": 1.81, "RPBE": 2.08, "ωB97M-V": 2.08, "r²SCAN+rVV10 on a finer k-mesh": 1.95, "r²SCAN+rVV10 in VASP": 1.93}, "agreement": "The slab's 4 methods with dispersion agree on the sign, and span 0.27 eV, or 14% of r²SCAN+rVV10's value. RPBE, without dispersion, has the same sign as r²SCAN+rVV10.", "zero_point_term_to_add_eV": {"r²SCAN+rVV10": -0.1}}, {"quantity": "reverse barrier", "definition": "The energy of saddle 1 less that of the path's end. It's the largest such rise on the way back from the path's end.", "eV": {"r²SCAN+rVV10": 2.4, "CCSD(T) on a cluster": 2.54, "HSE06-D3(BJ)": 2.52, "rev-vdW-DF2": 2.32, "RPBE": 2.27, "ωB97M-V": 2.52, "r²SCAN+rVV10 on a finer k-mesh": 2.4, "r²SCAN+rVV10 in VASP": 2.41}, "agreement": "The slab's 4 methods with dispersion span 0.20 eV, or 8% of r²SCAN+rVV10's value.", "zero_point_term_to_add_eV": {"r²SCAN+rVV10": -0.03}}, {"quantity": "largest rise", "definition": "Each method's own largest rise from one state to a later one, between the reactants and the products, among the states that it calculated. In r²SCAN+rVV10 it's from the path's start to saddle 1.", "eV": {"r²SCAN+rVV10": 2.07, "CCSD(T) on a cluster": 2.22, "HSE06-D3(BJ)": 2.14, "rev-vdW-DF2": 1.94, "RPBE": 2.08, "ωB97M-V": 2.25, "r²SCAN+rVV10 on a finer k-mesh": 2.07, "r²SCAN+rVV10 in VASP": 2.06}, "agreement": "The slab's 4 methods with dispersion span 0.31 eV, or 15% of r²SCAN+rVV10's value.", "zero_point_term_to_add_eV": {"r²SCAN+rVV10": -0.12}}, {"quantity": "adsorption energy", "definition": "The energy of the path's start less that of the reactants apart. It's negative where the gas binds, before it reacts. Only places near the reacting sites were searched.", "eV": {"r²SCAN+rVV10": -0.12, "CCSD(T) on a cluster": -0.16, "HSE06-D3(BJ)": -0.22, "rev-vdW-DF2": -0.13, "RPBE": 0.08, "ωB97M-V": -0.16, "r²SCAN+rVV10 on a finer k-mesh": -0.12, "r²SCAN+rVV10 in VASP": -0.13}, "agreement": "The slab's 4 methods with dispersion agree on the sign, and span 0.10 eV, or 83% of r²SCAN+rVV10's value. RPBE, without dispersion, has the opposite sign to r²SCAN+rVV10.", "zero_point_term_to_add_eV": {"r²SCAN+rVV10": 0.02}}, {"quantity": "reaction energy", "definition": "The energy of the products apart less that of the reactants apart. It's negative where the step releases energy. The surface after was relaxed from this path's end, and may not be in its lowest form.", "eV": {"r²SCAN+rVV10": -0.43, "CCSD(T) on a cluster": -0.44, "HSE06-D3(BJ)": -0.53, "rev-vdW-DF2": -0.47, "RPBE": -0.2, "ωB97M-V": -0.39, "r²SCAN+rVV10 on a finer k-mesh": -0.43, "r²SCAN+rVV10 in VASP": -0.45}, "agreement": "The slab's 4 methods with dispersion agree on the sign, and span 0.14 eV, or 33% of r²SCAN+rVV10's value. RPBE, without dispersion, has the same sign as r²SCAN+rVV10.", "zero_point_term_to_add_eV": {"r²SCAN+rVV10": -0.1}}, {"quantity": "reaction energy before anything leaves", "definition": "The energy of the path's end less that of the reactants apart.", "eV": {"r²SCAN+rVV10": -0.45, "CCSD(T) on a cluster": -0.48, "HSE06-D3(BJ)": -0.59, "rev-vdW-DF2": -0.51, "RPBE": -0.19, "ωB97M-V": -0.44, "r²SCAN+rVV10 on a finer k-mesh": -0.45, "r²SCAN+rVV10 in VASP": -0.48}, "agreement": "The slab's 4 methods with dispersion agree on the sign, and span 0.15 eV, or 33% of r²SCAN+rVV10's value. RPBE, without dispersion, has the same sign as r²SCAN+rVV10.", "zero_point_term_to_add_eV": {"r²SCAN+rVV10": -0.07}}, {"quantity": "desorption energy of what leaves", "definition": "The energy of the products apart less that of the path's end. It includes the surface's relaxation afterwards, and no barrier to it was searched for.", "eV": {"r²SCAN+rVV10": 0.02, "CCSD(T) on a cluster": 0.04, "HSE06-D3(BJ)": 0.05, "rev-vdW-DF2": 0.04, "RPBE": -0.01, "ωB97M-V": 0.04, "r²SCAN+rVV10 on a finer k-mesh": 0.02, "r²SCAN+rVV10 in VASP": 0.03}, "agreement": "The slab's 4 methods with dispersion agree on the sign, and span 0.03 eV.", "zero_point_term_to_add_eV": {"r²SCAN+rVV10": -0.03}}], "rate_constants": {"about": "log₁₀ of rates in s⁻¹ over one saddle at one site, by harmonic transition-state theory. Each takes its method's energies, and r²SCAN+rVV10's quantum vibrations of the atoms that the zero-point terms cover, with those under 50 cm⁻¹ raised to that. The spread is that of the methods with dispersion. It isn't the whole error, since tunnelling, other paths, anharmonic motion and the other atoms' entropy are left out. None is given where a barrier is too low for the theory, or from a molecule that the method binds by under 3kT. They haven't been checked against measurements, and aren't rates of growth or etching.", "tables": [{"of": "From the gas over saddle 1. It's for a free site and an ideal gas at 1 Torr, and holds while adsorbed molecules mostly desorb again. None is given where they would mostly fill the site.", "rates": [{"celsius": 300, "log10_per_second": {"r²SCAN+rVV10": -11.9, "CCSD(T) on a cluster": -12.9, "HSE06-D3(BJ)": -11.8, "rev-vdW-DF2": -10.7, "RPBE": -13.1, "ωB97M-V": -13.1}, "spread_in_decades": 2.4}, {"celsius": 400, "log10_per_second": {"r²SCAN+rVV10": -9.4, "CCSD(T) on a cluster": -10.2, "HSE06-D3(BJ)": -9.2, "rev-vdW-DF2": -8.3, "RPBE": -10.4, "ωB97M-V": -10.4}, "spread_in_decades": 2.1}, {"celsius": 500, "log10_per_second": {"r²SCAN+rVV10": -7.4, "CCSD(T) on a cluster": -8.1, "HSE06-D3(BJ)": -7.3, "rev-vdW-DF2": -6.5, "RPBE": -8.3, "ωB97M-V": -8.3}, "spread_in_decades": 1.8}]}, {"of": "From the path's start over saddle 1. The molecule can desorb instead, so this doesn't rank gases by how readily they react.", "rates": [{"celsius": 300, "log10_per_second": {"r²SCAN+rVV10": null, "CCSD(T) on a cluster": null, "HSE06-D3(BJ)": -4.7, "rev-vdW-DF2": null, "RPBE": null, "ωB97M-V": null}}, {"celsius": 400, "log10_per_second": {"r²SCAN+rVV10": null, "CCSD(T) on a cluster": null, "HSE06-D3(BJ)": -2.0, "rev-vdW-DF2": null, "RPBE": null, "ωB97M-V": null}}]}]}, "states": {"about": "All of these are r²SCAN+rVV10's, unless a key names another method. An atom's number is its place in the cell, and a bonded neighbour is any atom within about 1.3 times the sum of the covalent radii, which at a saddle can be a mere contact. Energies count from the surface before the step, with any arriving gas far away. An imaginary wavenumber is from DFT's curvature along a direction that the optimiser's model gave, so its size is a lower limit. Stiff vibrations are the harmonic ones above 1300 cm⁻¹, of the atoms around the reacting bonds alone. Bader's charges are left out where their basins were doubtful, and on a slab with covalent bonds between like atoms, where their signs can mislead. Löwdin's are on another scale, and are too positive by the electrons that their orbitals miss, as their mean shows. A slab's gap and edges are those of the whole thin slab at its k-points, surface states and underside included, so they aren't the material's own. Those points omit Γ, so they can overstate even the slab's gap, and serve only to compare states. Where a molecule has no bound empty level, its LUMO is a state of its box. The dipole is the whole cell's, and is positive where its positive end is on top.", "in_order": [{"state": "the surface before the step", "is": "a minimum", "lengths_Å": {"Ge5–H89": 1.54}, "stiff_vibrations_per_cm": [2036], "bonded_neighbours_Å": {"Ge5": "H89 1.54, Ge18 2.44, Ge14 2.44, Ge17 2.44", "H89": "Ge5 1.54"}, "loewdin_charges_e": {"Ge5": 0.1, "H89": -0.02, "mean of all atoms": 0.03}, "gap_eV": {"r²SCAN+rVV10": 1.32, "HSE06-D3(BJ)": 1.65}, "band_edges_from_the_vacuum_eV": {"r²SCAN+rVV10": {"highest_filled": -4.62, "lowest_empty": -3.3}, "HSE06-D3(BJ)": {"highest_filled": -4.78, "lowest_empty": -3.13}}, "dipole_e_Å": 0.01}, {"state": "the arriving gas", "is": "a molecule of GeH₄", "lengths_Å": {"H93–H92": 2.48, "Ge91–H92": 1.52, "Ge91–H93": 1.52}, "stiff_vibrations_per_cm": [2165, 2175, 2176, 2176], "bonded_neighbours_Å": {"Ge91": "H92 1.52, H95 1.52, H94 1.52, H93 1.52", "H92": "Ge91 1.52", "H93": "Ge91 1.52"}, "loewdin_charges_e": {"Ge91": 0.39, "H92": -0.04, "H93": -0.04, "mean of all atoms": 0.04}, "homo_lumo_gap_eV": {"r²SCAN+rVV10": 8.5, "HSE06-D3(BJ)": 8.66}}, {"state": "the path's start", "is": "a minimum", "energy_eV": -0.12, "lengths_Å": {"Ge91–Ge5": 4.69, "Ge91–H89": 3.46, "H93–H92": 2.49, "Ge91–H92": 1.52, "Ge91–H93": 1.52, "Ge5–H89": 1.54}, "stiff_vibrations_per_cm": [2046, 2155, 2166, 2168, 2169], "bonded_neighbours_Å": {"Ge5": "H89 1.54, Ge18 2.44, Ge14 2.44, Ge17 2.44", "H89": "Ge5 1.54", "Ge91": "H95 1.52, H94 1.52, H92 1.52, H93 1.52", "H92": "Ge91 1.52", "H93": "Ge91 1.52"}, "loewdin_charges_e": {"Ge5": 0.1, "H89": -0.03, "Ge91": 0.37, "H92": -0.05, "H93": -0.03, "mean of all atoms": 0.03}, "gap_eV": {"r²SCAN+rVV10": 1.32, "HSE06-D3(BJ)": 1.65}, "dipole_e_Å": 0.03}, {"state": "saddle 1", "is": "a saddle", "energy_eV": 1.95, "lengths_Å": {"Ge91–Ge5": 4.11, "Ge91–H89": 2.86, "H93–H92": 1.27, "Ge91–H92": 1.56, "Ge91–H93": 1.71, "Ge5–H89": 1.54}, "angles_deg": {"H92–Ge91–Ge5": 156, "H93–Ge91–Ge5": 157, "H89–Ge5–Ge91": 29, "H92–Ge91–H89": 170, "H93–Ge91–H89": 144, "Ge5–H89–Ge91": 136, "Ge91–H92–H93": 74, "Ge91–H93–H92": 61}, "imaginary_wavenumber_per_cm": 1141, "stiff_vibrations_per_cm": [1583, 2032, 2065, 2117, 2143], "bonded_neighbours_Å": {"Ge5": "H89 1.54, Ge17 2.44, Ge14 2.44, Ge18 2.44", "H89": "Ge5 1.54", "Ge91": "H94 1.53, H95 1.53, H92 1.56, H93 1.71", "H92": "Ge91 1.56", "H93": "Ge91 1.71"}, "loewdin_charges_e": {"Ge5": 0.1, "H89": -0.04, "Ge91": 0.03, "H92": 0.09, "H93": 0.09, "mean of all atoms": 0.03}, "gap_eV": {"r²SCAN+rVV10": 1.31, "HSE06-D3(BJ)": 1.65}, "dipole_e_Å": 0.01}, {"state": "intermediate 1", "is": "a minimum", "energy_eV": 1.07, "lengths_Å": {"Ge91–Ge5": 2.7, "Ge91–H89": 1.82, "H93–H92": 0.74, "Ge91–H92": 3.0, "Ge91–H93": 3.05, "Ge5–H89": 1.67}}, {"state": "saddle 2", "is": "a saddle", "energy_eV": 1.1, "lengths_Å": {"Ge91–Ge5": 2.51, "Ge91–H89": 1.72, "H93–H92": 0.74, "Ge91–H92": 3.39, "Ge91–H93": 3.4, "Ge5–H89": 1.89}, "angles_deg": {"H92–Ge91–Ge5": 156, "H93–Ge91–Ge5": 168, "H89–Ge5–Ge91": 43, "H92–Ge91–H89": 155, "H93–Ge91–H89": 143, "Ge5–H89–Ge91": 88, "Ge91–H92–H93": 84, "Ge91–H93–H92": 83}, "imaginary_wavenumber_per_cm": 299, "stiff_vibrations_per_cm": [1481, 2004, 2038, 4412], "bonded_neighbours_Å": {"Ge5": "H89 1.89, Ge14 2.45, Ge18 2.45, Ge17 2.47, Ge91 2.51", "H89": "Ge91 1.72, Ge5 1.89", "Ge91": "H95 1.55, H94 1.55, H89 1.72, Ge5 2.51", "H92": "H93 0.74", "H93": "H92 0.74"}, "loewdin_charges_e": {"Ge5": 0.15, "H89": 0.02, "Ge91": 0.0, "H92": 0.04, "H93": 0.04, "mean of all atoms": 0.03}, "gap_eV": {"r²SCAN+rVV10": 1.32, "HSE06-D3(BJ)": 1.65}, "dipole_e_Å": -0.09}, {"state": "the path's end", "is": "a minimum", "energy_eV": -0.45, "lengths_Å": {"Ge91–Ge5": 2.43, "Ge91–H89": 1.53, "H93–H92": 0.74, "Ge91–H92": 4.08, "Ge91–H93": 3.69, "Ge5–H89": 3.28}, "stiff_vibrations_per_cm": [2117, 2134, 2135, 4414], "bonded_neighbours_Å": {"Ge5": "Ge91 2.43, Ge14 2.44, Ge18 2.44, Ge17 2.44", "H89": "Ge91 1.53", "Ge91": "H89 1.53, H95 1.53, H94 1.53, Ge5 2.43", "H92": "H93 0.74", "H93": "H92 0.74"}, "loewdin_charges_e": {"Ge5": 0.01, "H89": -0.03, "Ge91": 0.26, "H92": 0.03, "H93": 0.04, "mean of all atoms": 0.03}, "gap_eV": {"r²SCAN+rVV10": 1.31, "HSE06-D3(BJ)": 1.65}, "dipole_e_Å": 0.02}, {"state": "the surface after the step", "is": "a minimum", "lengths_Å": {"Ge91–Ge5": 2.43, "Ge91–H89": 1.53, "Ge5–H89": 3.28}, "stiff_vibrations_per_cm": [2117, 2134, 2135], "bonded_neighbours_Å": {"Ge5": "Ge91 2.43, Ge14 2.44, Ge18 2.44, Ge17 2.44", "H89": "Ge91 1.53", "Ge91": "H94 1.53, H95 1.53, H89 1.53, Ge5 2.43"}, "loewdin_charges_e": {"Ge5": 0.01, "H89": -0.03, "Ge91": 0.26, "mean of all atoms": 0.03}, "gap_eV": {"r²SCAN+rVV10": 1.31, "HSE06-D3(BJ)": 1.65}, "band_edges_from_the_vacuum_eV": {"r²SCAN+rVV10": {"highest_filled": -4.61, "lowest_empty": -3.3}, "HSE06-D3(BJ)": {"highest_filled": -4.78, "lowest_empty": -3.13}}, "dipole_e_Å": 0.02}, {"state": "the leaving gas", "is": "a molecule of H₂", "lengths_Å": {"H93–H92": 0.74}, "stiff_vibrations_per_cm": [4425], "bonded_neighbours_Å": {"H92": "H93 0.74", "H93": "H92 0.74"}, "loewdin_charges_e": {"H92": 0.04, "H93": 0.04, "mean of all atoms": 0.04}, "homo_lumo_gap_eV": {"r²SCAN+rVV10": 10.91, "HSE06-D3(BJ)": 11.48}}]}, "structures": {"about": "Positions in Å of the reacting groups and the atoms that hold them, with the vacuum along +z. The slab is periodic in its plane, so two bonded atoms may be printed a cell apart. The minima and saddles are r²SCAN+rVV10's.", "the path's start": "Ge5 2.01 5.77 18.10; Ge14 2.01 3.46 17.32; Ge17 0.01 6.93 17.31; Ge18 4.01 6.93 17.32; H89 2.00 5.78 19.64; Ge91 4.10 4.65 22.15; H92 5.34 3.93 21.66; H93 4.07 4.65 23.67; H94 4.12 6.09 21.64; H95 2.86 3.95 21.61", "saddle 1": "Ge5 2.00 5.77 18.08; Ge14 2.01 3.45 17.32; Ge17 0.00 6.93 17.30; Ge18 4.01 6.92 17.33; H89 1.96 5.78 19.63; Ge91 3.72 5.00 21.74; H92 4.79 4.42 22.70; H93 4.13 5.28 23.37; H94 3.96 6.50 21.61; H95 2.34 4.72 22.33", "saddle 2": "Ge5 2.05 5.75 18.09; Ge14 2.01 3.42 17.32; Ge17 0.02 6.92 17.30; Ge18 4.04 6.94 17.32; H89 1.30 6.14 19.78; Ge91 2.66 5.39 20.50; H92 4.53 4.25 23.09; H93 4.14 4.73 23.49; H94 2.76 6.73 21.28; H95 1.58 4.58 21.26", "the path's end": "Ge5 2.01 5.77 18.12; Ge14 2.01 3.46 17.31; Ge17 0.02 6.92 17.31; Ge18 4.01 6.92 17.31; H89 0.75 6.46 21.07; Ge91 2.01 5.77 20.55; H92 5.37 3.80 21.76; H93 4.98 4.27 22.17; H94 3.23 6.51 21.08; H95 2.04 4.34 21.08"}, "run_times": ["relaxations with the learned potential PET-MAD and D3(BJ) (90 atoms): 14 s on 8 vCPUs (Intel Xeon).", "search for the step's paths with the learned potential PET-MAD and D3(BJ) (95 atoms): 4,390 s on 16 vCPUs (AMD EPYC).", "r²SCAN+rVV10 relaxation in our DFT code, with the learned potential PET-MAD choosing the steps, 4 runs (90 to 95 atoms): 80 to 114 s each on 16 vCPUs (AMD EPYC, Intel Xeon).", "r²SCAN+rVV10 single point in our DFT code, with a search for lower electronic states, 9 runs (90 to 95 atoms): 214 to 364 s each on 16 vCPUs (AMD EPYC, AMD EPYC 9755, Intel Xeon, Intel Xeon 6975P-C).", "r²SCAN+rVV10 relaxation of a molecule in our DFT code, with the learned potential PET-MAD choosing the steps, 2 runs (2 to 5 atoms): 12 to 18 s each on 8 vCPUs (AMD EPYC, AMD EPYC 9755).", "r²SCAN+rVV10 single point of a molecule in our DFT code, with a search for lower electronic states, 4 runs (2 to 5 atoms): 19 to 27 s each on 8 vCPUs (AMD EPYC, AMD EPYC 9755).", "r²SCAN+rVV10 search for saddles and their ends in our DFT code, with the learned potential PET-MAD choosing the steps (95 atoms): 2,166 s on 16 vCPUs (AMD EPYC).", "rev-vdW-DF2 single point of a molecule in our DFT code, with a search for lower electronic states, 2 runs (2 to 5 atoms): 11 to 14 s each on 8 vCPUs (AMD EPYC, AMD EPYC 9755).", "RPBE single point of a molecule in our DFT code, with a search for lower electronic states, 2 runs (2 to 5 atoms): 6 to 7 s each on 8 vCPUs (AMD EPYC, AMD EPYC 9755).", "HSE06-D3(BJ) single point of a molecule in our DFT code, with a search for lower electronic states, 2 runs (2 to 5 atoms): 13 to 16 s each on 8 vCPUs (AMD EPYC, AMD EPYC 9755).", "ωB97M-V single point of a molecule in our DFT code, with a search for lower electronic states, 2 runs (2 to 5 atoms): 36 to 45 s each on 8 vCPUs (AMD EPYC, AMD EPYC 9755).", "rev-vdW-DF2 single point in our DFT code, with a search for lower electronic states (90 atoms): 186 s on 16 vCPUs (Intel Xeon 6975P-C).", "RPBE single point in our DFT code, with a search for lower electronic states (90 atoms): 139 s on 16 vCPUs (Intel Xeon).", "HSE06-D3(BJ) single point in our DFT code, with a search for lower electronic states (90 atoms): 1,370 s on 16 vCPUs (Intel Xeon).", "a run of our DFT code that needed more memory, 2 runs (90 to 93 atoms): 1,537 to 2,350 s each on 16 vCPUs (AMD EPYC, AMD EPYC 9755).", "ωB97M-V single point in our DFT code, with a search for lower electronic states (90 atoms): 4,627 s on 32 vCPUs (Intel Xeon).", "r²SCAN+rVV10 single point in our DFT code, with a search for lower electronic states (90 atoms): 750 s on 32 vCPUs (Intel Xeon).", "rev-vdW-DF2 single points on 5 structures in our DFT code, with a search for lower electronic states (95 atoms): 609 s on 16 vCPUs (Intel Xeon).", "RPBE single points on 5 structures in our DFT code, with a search for lower electronic states (95 atoms): 672 s on 16 vCPUs (AMD EPYC).", "HSE06-D3(BJ) single points on 5 structures in our DFT code, with a search for lower electronic states (95 atoms): 4,663 s on 16 vCPUs (AMD EPYC).", "ωB97M-V single points on 5 structures in our DFT code, with a search for lower electronic states (95 atoms): 36,858 s on 32 vCPUs (Intel Xeon).", "r²SCAN+rVV10 single points on 5 structures in our DFT code, with a search for lower electronic states (95 atoms): 3,427 s on 32 vCPUs (AMD EPYC 9755).", "r²SCAN+rVV10 force constants by finite differences in our DFT code, 6 runs (90 to 95 atoms): 658 to 2,771 s each on 16 vCPUs (AMD EPYC, AMD EPYC 9755, Intel Xeon).", "r²SCAN+rVV10 force constants by finite differences in our DFT code, 2 runs (2 to 5 atoms): 47 to 53 s each on 8 vCPUs (AMD EPYC, AMD EPYC 9755).", "single points of a molecule or a capped cluster in HSE06-D3(BJ), ωB97M-V, r²SCAN+rVV10, in a triple-zeta basis, in our DFT code, 8 runs (2 to 19 atoms): 4 to 42 s each on 8 vCPUs (AMD EPYC, Intel Xeon).", "CCSD(T) of a molecule or a capped cluster in a triple-zeta basis, with MP2 in a quadruple-zeta one, in our DFT code, 6 runs (14 to 19 atoms): 63 to 137 s each on 16 vCPUs (AMD EPYC).", "CCSD(T) of a molecule or a capped cluster in a triple-zeta basis, with MP2 in a quadruple-zeta one, in our DFT code, 2 runs (2 to 5 atoms): 5 to 7 s each on 8 vCPUs (AMD EPYC, Intel Xeon)."]}